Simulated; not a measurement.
{"formula": "Na5MoO4N", "space_group": "Cmcm", "property": "infrared spectrum", "method": {"name": "r²SCAN, from the harmonic vibrations at Γ and the Born charges", "program": "dft", "known_error": "In our tests of r²SCAN on 200 measured infrared and Raman lines of 41 crystals, half of the frequencies were within 1.6% and nine in ten within 7%, soft ones worst, but no intensity was compared with a measurement."}, "notes": ["By symmetry, the optical modes are 8Ag + 9B1g + 6B2g + 7B3g, seen in Raman spectra alone; 9B1u + 10B2u + 8B3u, seen in infrared spectra alone; and 6Au, seen in neither.", "Only a few kinds of bond are examined in naming a mode's motion, so it may also stretch others.", "The lines are at their harmonic, transverse frequencies, and a negative one is imaginary. Stability away from Γ wasn't calculated. Intensities are areas, averaged over directions and for a mole of the formula as it's written. A relative one has the largest as 100, and is null where symmetry forbids the line. Brackets give the direction of the field that is absorbed. Only the main shares of the kinetic energy are given.", "The remaining notes are on the crystal's structure and ground state.", "The gap in r²SCAN is typically 20 to 30% too narrow, by our tests."], "caution": "Some of these results are doubtful; see the notes after them.", "structure": {"cell": {"a": 9.766, "b": 5.772, "c": 10.647}, "sites": [["Na", "4a", 0, 0, 0], ["Na", "8e", 0.3095, 0, 0], ["Na", "8g", 0.1883, 0.142, 0.25], ["Mo", "4c", 0, 0.7082, 0.25], ["O", "16h", 0.1376, 0.1958, 0.6274], ["N", "4c", 0, 0.4069, 0.25]], "relaxed_in": "r²SCAN", "starting_structure": "a calculated one from the Materials Project"}, "values": {"infrared_active_lines": 27, "strongest_line_cm-1": null, "as_calculated_for_the_unstable_structure": {"strongest_line_cm-1": 523, "its_intensity_km_per_mol": 838, "total_intensity_km_per_mol": 5491, "highest_polar_longitudinal_frequency_cm-1": 987, "lines": [{"frequency_cm-1": -40, "symmetry": "B1u (∥ c)", "relative_intensity": 6, "raman_active": false, "kinetic_energy": "Na 67%, N 17%"}, {"frequency_cm-1": 69, "symmetry": "B1g", "relative_intensity": null, "raman_active": true, "kinetic_energy": "Mo 37%, Na 34%, O 17%"}, {"frequency_cm-1": 72, "symmetry": "B2u (∥ b)", "relative_intensity": 7, "raman_active": false, "kinetic_energy": "Na 92%"}, {"frequency_cm-1": 100, "symmetry": "B3g", "relative_intensity": null, "raman_active": true, "kinetic_energy": "N 40%, Mo 33%, Na 18%", "motion": "shifts MoN groups"}, {"frequency_cm-1": 105, "symmetry": "Au", "relative_intensity": null, "raman_active": false, "kinetic_energy": "Na 90%"}, {"frequency_cm-1": 105, "symmetry": "Ag", "relative_intensity": null, "raman_active": true, "kinetic_energy": "Mo 44%, Na 32%, O 18%"}, {"frequency_cm-1": 106, "symmetry": "B1u (∥ c)", "relative_intensity": 12, "raman_active": false, "kinetic_energy": "Na 81%"}, {"frequency_cm-1": 134, "symmetry": "B3u (∥ a)", "relative_intensity": 14, "raman_active": false, "kinetic_energy": "Na 78%"}, {"frequency_cm-1": 140, "symmetry": "B1g", "relative_intensity": null, "raman_active": true, "kinetic_energy": "Na 84%"}, {"frequency_cm-1": 152, "symmetry": "B2g", "relative_intensity": null, "raman_active": true, "kinetic_energy": "Na 98%"}, {"frequency_cm-1": 159, "symmetry": "B1u (∥ c)", "relative_intensity": 0, "raman_active": false, "kinetic_energy": "Na 63%, O 27%"}, {"frequency_cm-1": 159, "symmetry": "B3g", "relative_intensity": null, "raman_active": true, "kinetic_energy": "Na 67%, Mo 25%"}, {"frequency_cm-1": 169, "symmetry": "Ag", "relative_intensity": null, "raman_active": true, "kinetic_energy": "Na 99%"}, {"frequency_cm-1": 175, "symmetry": "B2u (∥ b)", "relative_intensity": 0, "raman_active": false, "kinetic_energy": "Na 98%"}, {"frequency_cm-1": 178, "symmetry": "B2g", "relative_intensity": null, "raman_active": true, "kinetic_energy": "Na 93%"}, {"frequency_cm-1": 182, "symmetry": "B3g", "relative_intensity": null, "raman_active": true, "kinetic_energy": "Na 76%, O 19%"}, {"frequency_cm-1": 188, "symmetry": "Au", "relative_intensity": null, "raman_active": false, "kinetic_energy": "Na 91%"}, {"frequency_cm-1": 198, "symmetry": "B2u (∥ b)", "relative_intensity": 18, "raman_active": false, "kinetic_energy": "Na 84%"}, {"frequency_cm-1": 207, "symmetry": "Ag", "relative_intensity": null, "raman_active": true, "kinetic_energy": "Na 76%, Mo 17%"}, {"frequency_cm-1": 214, "symmetry": "B1u (∥ c)", "relative_intensity": 1, "raman_active": false, "kinetic_energy": "Na 86%"}, {"frequency_cm-1": 221, "symmetry": "Au", "relative_intensity": null, "raman_active": false, "kinetic_energy": "Na 65%, O 35%"}, {"frequency_cm-1": 229, "symmetry": "B3u (∥ a)", "relative_intensity": 0, "raman_active": false, "kinetic_energy": "Na 91%"}, {"frequency_cm-1": 231, "symmetry": "B1g", "relative_intensity": null, "raman_active": true, "kinetic_energy": "Na 79%"}, {"frequency_cm-1": 235, "symmetry": "B2g", "relative_intensity": null, "raman_active": true, "kinetic_energy": "O 59%, Na 41%"}, {"frequency_cm-1": 235, "symmetry": "B3g", "relative_intensity": null, "raman_active": true, "kinetic_energy": "O 36%, Na 33%, N 16%"}, {"frequency_cm-1": 239, "symmetry": "B2u (∥ b)", "relative_intensity": 0, "raman_active": false, "kinetic_energy": "Na 91%"}, {"frequency_cm-1": 246, "symmetry": "B3u (∥ a)", "relative_intensity": 4, "raman_active": false, "kinetic_energy": "Na 73%"}, {"frequency_cm-1": 248, "symmetry": "B1g", "relative_intensity": null, "raman_active": true, "kinetic_energy": "Na 70%, O 24%"}, {"frequency_cm-1": 266, "symmetry": "Ag", "relative_intensity": null, "raman_active": true, "kinetic_energy": "Na 93%"}, {"frequency_cm-1": 272, "symmetry": "B1g", "relative_intensity": null, "raman_active": true, "kinetic_energy": "Na 83%"}, {"frequency_cm-1": 272, "symmetry": "B3u (∥ a)", "relative_intensity": 43, "raman_active": false, "kinetic_energy": "Na 75%"}, {"frequency_cm-1": 279, "symmetry": "B2u (∥ b)", "relative_intensity": 6, "raman_active": false, "kinetic_energy": "Na 87%"}, {"frequency_cm-1": 279, "symmetry": "B1u (∥ c)", "relative_intensity": 5, "raman_active": false, "kinetic_energy": "Na 52%, N 31%, O 17%"}, {"frequency_cm-1": 281, "symmetry": "Au", "relative_intensity": null, "raman_active": false, "kinetic_energy": "O 86%"}, {"frequency_cm-1": 292, "symmetry": "B2g", "relative_intensity": null, "raman_active": true, "kinetic_energy": "O 67%, Na 33%"}, {"frequency_cm-1": 313, "symmetry": "B3u (∥ a)", "relative_intensity": 2, "raman_active": false, "kinetic_energy": "O 44%, N 22%, Na 22%"}, {"frequency_cm-1": 323, "symmetry": "B2u (∥ b)", "relative_intensity": 3, "raman_active": false, "kinetic_energy": "Na 80%"}, {"frequency_cm-1": 325, "symmetry": "B1g", "relative_intensity": null, "raman_active": true, "kinetic_energy": "Na 38%, O 34%, N 24%"}, {"frequency_cm-1": 333, "symmetry": "B1u (∥ c)", "relative_intensity": 14, "raman_active": false, "kinetic_energy": "Na 68%, O 27%"}, {"frequency_cm-1": 341, "symmetry": "B2g", "relative_intensity": null, "raman_active": true, "kinetic_energy": "O 66%, Na 34%"}, {"frequency_cm-1": 368, "symmetry": "B3g", "relative_intensity": null, "raman_active": true, "kinetic_energy": "O 56%, N 36%"}, {"frequency_cm-1": 368, "symmetry": "Au", "relative_intensity": null, "raman_active": false, "kinetic_energy": "O 60%, Na 40%"}, {"frequency_cm-1": 373, "symmetry": "B1u (∥ c)", "relative_intensity": 8, "raman_active": false, "kinetic_energy": "O 48%, N 26%, Mo 16%"}, {"frequency_cm-1": 388, "symmetry": "B1g", "relative_intensity": null, "raman_active": true, "kinetic_energy": "O 67%"}, {"frequency_cm-1": 392, "symmetry": "B3u (∥ a)", "relative_intensity": 26, "raman_active": false, "kinetic_energy": "O 63%, N 27%"}, {"frequency_cm-1": 411, "symmetry": "Ag", "relative_intensity": null, "raman_active": true, "kinetic_energy": "O 81%"}, {"frequency_cm-1": 417, "symmetry": "B1g", "relative_intensity": null, "raman_active": true, "kinetic_energy": "O 48%, N 35%, Mo 16%"}, {"frequency_cm-1": 417, "symmetry": "B1u (∥ c)", "relative_intensity": 84, "raman_active": false, "kinetic_energy": "O 65%, Na 31%"}, {"frequency_cm-1": 423, "symmetry": "B2u (∥ b)", "relative_intensity": 23, "raman_active": false, "kinetic_energy": "O 74%"}, {"frequency_cm-1": 431, "symmetry": "B3u (∥ a)", "relative_intensity": 62, "raman_active": false, "kinetic_energy": "O 48%, N 22%, Mo 18%"}, {"frequency_cm-1": 433, "symmetry": "B3g", "relative_intensity": null, "raman_active": true, "kinetic_energy": "O 93%"}, {"frequency_cm-1": 460, "symmetry": "Au", "relative_intensity": null, "raman_active": false, "kinetic_energy": "O 100%", "motion": "stretches Mo–O"}, {"frequency_cm-1": 464, "symmetry": "B2g", "relative_intensity": null, "raman_active": true, "kinetic_energy": "O 99%", "motion": "stretches Mo–O"}, {"frequency_cm-1": 499, "symmetry": "Ag", "relative_intensity": null, "raman_active": true, "kinetic_energy": "O 100%"}, {"frequency_cm-1": 515, "symmetry": "B2u (∥ b)", "relative_intensity": 2, "raman_active": false, "kinetic_energy": "O 87%"}, {"frequency_cm-1": 523, "symmetry": "B1u (∥ c)", "relative_intensity": 100, "raman_active": false, "kinetic_energy": "O 81%", "motion": "stretches Mo–O"}, {"frequency_cm-1": 544, "symmetry": "B3u (∥ a)", "relative_intensity": 90, "raman_active": false, "kinetic_energy": "O 88%", "motion": "stretches Mo–O"}, {"frequency_cm-1": 545, "symmetry": "B1g", "relative_intensity": null, "raman_active": true, "kinetic_energy": "O 88%", "motion": "stretches Mo–O"}, {"frequency_cm-1": 655, "symmetry": "B3g", "relative_intensity": null, "raman_active": true, "kinetic_energy": "O 80%, Mo 17%", "motion": "stretches Mo–O"}, {"frequency_cm-1": 662, "symmetry": "Ag", "relative_intensity": null, "raman_active": true, "kinetic_energy": "O 91%", "motion": "stretches Mo–O"}, {"frequency_cm-1": 663, "symmetry": "B2u (∥ b)", "relative_intensity": 45, "raman_active": false, "kinetic_energy": "O 89%", "motion": "stretches Mo–O"}, {"frequency_cm-1": 942, "symmetry": "Ag", "relative_intensity": null, "raman_active": true, "kinetic_energy": "N 85%", "motion": "stretches Mo–N"}, {"frequency_cm-1": 944, "symmetry": "B2u (∥ b)", "relative_intensity": 78, "raman_active": false, "kinetic_energy": "N 85%", "motion": "stretches Mo–N"}]}}, "ground_state": {"method": "r²SCAN", "program": "dft", "energy_above_hull_meV_per_atom": 0, "magnetic_order": "none"}, "notes_on_the_results": {"notes": ["The second strongest line, at 544 cm⁻¹, is 90% as strong as the strongest, so a small error could make them change places. No line or strength counts as a value, since the structure is unstable.", "The Born charges, as means over directions and each element's atoms, are 1.05 for Na, 4.03 for Mo, −1.89 for O and −1.73 for N. A line's dipole needn't follow from the mean Born charges, since their principal values run from 0.68 to 1.34 for Na, from 2.85 to 4.77 for Mo, from −3.31 to −0.97 for O and from −3.26 to −0.90 for N.", "An imaginary frequency means that in r²SCAN the crystal would distort along that vibration. Moving the atoms along the vibration at 40i cm⁻¹ would lower the space group to Cmc2_1."]}, "run_times": {"this_property": ["r²SCAN DFPT Γ-point phonons, permittivity and Born charges with their ground state (22 atoms, 32 k-points, further k-points of its own for the field's response): 42 s on 16 vCPUs (AMD EPYC)."]}}